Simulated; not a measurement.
{"formula": "CrAlGe", "space_group": "Fdd2", "property": "optical response and colour of a metal", "method": {"name": "r²SCAN", "program": "dft", "known_error": "In our tests on 21 metals, its reflectance near 633 nm missed the measured one by 4 percentage points in the median, but by 19 to 28 in copper, TiN and AuAl₂, and in an earlier test by 38 in VN."}, "notes": ["The spectrum is that of independent particles, without local fields or spin–orbit coupling. The free electrons' damping isn't calculated, but taken as 0.1 eV. The transitions between bands are smeared by 0.1 eV, and their lifetimes, which would smooth peaks and dips, are left out.", "A reflectance is a flat surface's at normal incidence, and the colour is that of its mirror reflection in daylight. They and ε are means over polarisations. The film is free-standing and has that mean ε, and the sunlight is AM1.5G. The sphere is far smaller than the wavelength, and a value for a range is a mean over photon energy. The dip is the lowest clear local minimum from 390 to 750 nm, and its place is only rough.", "These are the figures of the magnetic order that is given, and can change much with that order. The plasma energy and colour can be far off if the moments are false.", "The lowest plasmon is taken as the first energy at which ε₁ rises through zero with an ε₂ under 2, or under 5 if that zero is sharp. The strongest peak of energy loss can lie far higher. Over 8 eV ε₁ often grazes zero, so the plasmon can be many eV wide, and another zero could have counted. Its energy hasn't been tested against measurement.", "The remaining notes are on the crystal's structure and ground state.", "r²SCAN puts the magnetic metals Cr, Fe and Co too low in energy beside many of their compounds, so one that has been made can seem unstable, most of all where that element is among its competing phases.", "r²SCAN can give a metal moments that are too large, or that the real one lacks, and can choose the wrong order.", "r²SCAN's large moments on Cr made several metals' volumes over 5% too large in our tests."], "caution": "The crystal's structure or ground state is in some doubt; see the notes after the results.", "structure": {"cell": {"a": 4.772, "b": 8.831, "c": 8.377}, "sites": [["Cr", "8a", 0, 0, 0], ["Al", "8a", 0, 0, 0.3377], ["Ge", "8a", 0, 0, 0.6659]], "relaxed_in": "r²SCAN", "starting_structure": "a calculated one from the Alexandria database"}, "values": {"unscreened_plasma_energy_of_free_electrons_eV": 2.78, "least_unscreened_plasma_energy_over_polarisations_eV": 2.51, "polarisation_of_plasmon_and_onset": "along c", "lowest_plasmon_eV": 18.19, "interband_onset_eV": null, "reflectance_percent": {"450 nm": 52, "550 nm": 48, "633 nm": 47, "650 nm": 47}, "permittivity_at_633_nm": {"ε1": 12, "ε2": 18}, "dip_in_reflectance": {"wavelength_nm": 620, "reflectance_percent": 47}, "interband_ε2": {"0.5 eV": 39, "0.75 eV": 32, "1 eV": 19, "1.25 eV": 19, "1.5 eV": 24, "2 eV": 17, "3 eV": 28, "5 eV": 15}, "colour_CIELAB": {"L*": 75, "a*": 1, "b*": -4, "C*": 4}, "sunlight_absorbed_by_an_opaque_piece_percent": 49, "daylight_through_a_10_nm_film_percent": 21, "width_of_hyperbolic_range_eV": 0.0, "absorption_of_a_small_sphere_in_water_um2_per_um3": {"400 to 700 nm": 7.4, "700 to 1350 nm": 4.0}, "mean_interband_ε2_from_800_to_2500_nm": 26}, "ground_state": {"method": "r²SCAN", "program": "dft", "energy_above_hull_meV_per_atom": 108, "magnetic_order": "antiferromagnetic"}, "notes_on_the_results": {"notes": ["The free electrons' plasma energy is 2.78 eV (2.7 along a, 2.5 along b and 3.1 along c). The plasmon is given for light polarised along c, where the crystal conducts best. That polarisation's ε₁ first rises through zero at 0.87 eV, but with an ε₂ of 21 that is too damped to count as a plasmon. The lowest zero that is sharp, or has little loss, is the plasmon at 18.19 eV.", "Up to 8 eV, the mean ε₂ of the transitions between bands has local peaks of 24 at 1.5 eV and 29 at 3.1 eV. For light polarised along c, the ε₂ of the transitions between bands is already over 1 at 0.3 eV, the lowest energy that is looked at, so no onset is given. A clear window, in which it stays under 1 just above the plasmon, is looked for only where the plasmon lies under 5 eV.", "Between 0.5 and 5 eV, a small sphere of it in water absorbs with its most prominent peak at 1.00 eV, where its cross-section for each volume is 3.8 μm² per μm³ and ε is 6.5 + 16i for the polarisation that absorbs most. By 5 eV that cross-section has risen further, to 37. The sphere's plasmon needs ε₁ near −3.5 and a small ε₂.", "From 0.34 eV to 0.86 eV, ε₁ is negative for one polarisation and positive for another, and that is the widest of several such stretches. But to count as hyperbolic it has to be larger in size than ε₂ in both, and no such range is 0.05 eV wide. Within that stretch it comes nearest at 0.41 eV, where ε is 14 + 47i along a, 8.1 + 41i along b and −17 + 61i along c.", "The remaining notes are on the crystal's structure and ground state.", "Another structure of this formula, one built by analogy with a form of MnAlGe, in space group P4/nmm, lies 50 meV per atom below the crystal."]}, "run_times": {"this_property": ["r²SCAN single point with independent-particle optics (6 atoms, 960 k-points, 480-point k-mesh for the optics, 70 bands, k·p interpolation between the k-points, spin-polarised): 49 s on 16 vCPUs (AMD EPYC)."]}}